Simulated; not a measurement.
{"formula": "HfTe2", "space_group": "P-3m1", "property": "relaxed structure and ground state", "method": {"name": "r²SCAN", "program": "dft", "spin_orbit_shift_from": {"band gap": "r²SCAN+SOC", "formation energy": "r²SCAN+SOC"}, "in_general": "The crystal is relaxed with density functional theory in a plane-wave PAW code, using r²SCAN, a meta-GGA functional, with spin. DFT starts from a learned potential's guess (PET-MAD or PET-OMat) where that lies near the starting structure, and from the starting structure too where the guess goes far. A few collinear magnetic orders are tried wherever a moment survives, and the relaxation keeps the starting symmetry unless such an order lowers it. All this is at 0 K, for perfectly ordered crystals, without zero-point energy, spin–orbit coupling, a Hubbard U or long-range dispersion forces.", "caveats": ["In tests, the formation energies of hafnium's oxides and nitrides differed by up to 0.07 eV per atom between programs that used the same functional."]}, "values": {"volume_Å3_per_atom": 32.53, "density_g_per_cm3": 7.38, "formation_energy_eV_per_atom": -0.994, "cohesive_energy_eV_per_atom": 4.63, "band_gap_eV": 0.0, "formation_energy_with_spin_orbit_eV_per_atom": -0.989, "band_gap_with_spin_orbit_eV": 0.0, "magnetic_order": "none"}, "structure": {"cell": {"a": 4.01, "c": 7.006}, "sites": [["Hf", "1a", 0, 0, 0], ["Te", "2d", "1/3", "2/3", 0.2476]], "relaxed_in": "r²SCAN", "starting_structure": "a calculated one from the Materials Project", "before_relaxation": {"space_group": "P-3m1", "cell": {"a": 3.992, "c": 7.032}, "sites": [["Hf", "1a", 0, 0, 0], ["Te", "2d", "1/3", "2/3", 0.2473]]}}, "notes_on_the_results": {"notes": ["Relaxed HfTe₂: space group P-3m1, 3 atoms in the primitive cell, 32.53 Å³ per atom, 7.38 g/cm³", "Neighbours: Hf has 6 Te at 2.89 Å [HfTe₆ octahedron]. Te has 3 Hf at 2.89 Å.", "The strongest bonds, judged by their lengths, form layers, and the shortest contact between those is Te–Te at 4.23 Å.", "Formation energy: −0.994 eV per atom, from hcp Hf (space group P6_3/mmc) and trigonal Te (space group P3_121).", "Magnetism: no moments. No lower state came from starting with parallel spins.", "Band gap (r²SCAN): none, as the valence and conduction bands overlap, by at least 0.07 eV. The density of states at the Fermi level, averaged over about 0.1 eV, is 0.08 per eV per atom.", "Band gap in r²SCAN, with spin–orbit coupling: none, as the valence and conduction bands overlap by at least 0.41 eV. Without it there is none, as they overlap by at least 0.07 eV. The two overlaps come from different k-points, so a change in them needn't all be the coupling's. The coupling raises the density of states at the Fermi level by 0.08 per eV per atom, to 0.16.", "In r²SCAN the coupling raises the formation energy by 0.005 eV per atom, to −0.989."]}, "run_times": {"this_calculation": ["r²SCAN single point, 4 runs (3 atoms): from 4 s (375 k-points, light settings) to 9 s (144 k-points, spin-polarised) on 4 vCPUs (AMD EPYC), summing to 26 s.", "r²SCAN relaxation (3 atoms, 450 k-points, 8 steps): 16 s on 4 vCPUs (AMD EPYC).", "r²SCAN relaxation (3 atoms, 2,890 k-points, 4 steps): 13 s on 16 vCPUs (AMD EPYC).", "r²SCAN single point with band energies, 2 runs (3 atoms, 576 k-points): 8 s (bands at 274 k-points) and 9 s (bands at 26 k-points) on 4 vCPUs (AMD EPYC).", "r²SCAN single point with band energies (3 atoms, 576 k-points, bands at 915 k-points): 7 s on 16 vCPUs (AMD EPYC).", "r²SCAN single point with density of states (3 atoms, 1,568 k-points): 10 s on 4 vCPUs (AMD EPYC).", "r²SCAN+SOC single point with density of states (3 atoms, 1,568 k-points): 19 s on 16 vCPUs (Intel Xeon).", "r²SCAN+SOC single point with band energies (3 atoms, 1,568 k-points, bands at 9 k-points): 20 s on 16 vCPUs (Intel Xeon).", "Together these used 20 vCPU-minutes."]}}